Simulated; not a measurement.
{"formula": "Ni5Sn7", "space_group": "I4mm", "property": "electric field gradients and quadrupole couplings", "method": {"name": "r²SCAN", "program": "our DFT code", "known_error": "In our tests on 74 crystals, 83 quadrupole couplings of various elements lay typically 10% from the measured ones, and within 25% four times in five, though small ones can be far off."}, "notes": ["The gradients are for atoms at rest. Vzz is the tensor's principal value of largest size. A coupling is the size of eQVzz/h, for the isotope's tabulated quadrupole moment Q (Stone, IAEA, INDC(NDS)-0833, 2021). A site's number counts its element's sites in the structure's order.", "Spin–orbit coupling is left out, which can move the gradients at and beside Sn. In our tests it moved some heavy elements' by next to nothing, and Bi's in Bi₂Se₃ by over half.", "The remaining notes are on the crystal's structure and ground state.", "r²SCAN puts grey tin, the reference for Sn, about 0.1 eV per atom too far below white tin, the metal (against the real difference in Mehl et al., arXiv:2010.07168). So a metal's formation energy can be about 0.1 eV too high for each Sn atom, as our fit to measured intermetallics also finds, with a wide scatter. That changes its energy above the hull only where elemental Sn is a competing phase."], "caution": "Some of these results are doubtful; see the notes after them.", "structure": {"cell": {"a": 8.328, "c": 6.274}, "sites": [["Ni", "2a", 0, 0, 0], ["Ni", "8d", 0.2376, 0, 0.3242], ["Sn", "2a", 0, 0, 0.6017], ["Sn", "4b", 0, 0.5, 0.0919], ["Sn", "8c", 0.215, 0.215, 0.9976]], "relaxed_in": "r²SCAN", "starting_structure": "a calculated one from the Alexandria database"}, "values": {"sites": {"Ni1": {"Vzz_1e21_V_per_m2": -2.41, "asymmetry": 0.0, "Vzz_axis": "along c (towards a neighbouring Sn)", "isotope": "61Ni", "quadrupole_coupling_size_MHz": 9.43, "highest_NQR_line_MHz": 4.72}, "Ni2": {"Vzz_1e21_V_per_m2": -2.48, "asymmetry": 0.64, "Vzz_axis": "at 52° to its shortest bond (to Sn)", "isotope": "61Ni", "quadrupole_coupling_size_MHz": 9.7, "highest_NQR_line_MHz": 5.17}, "Sn1": {"Vzz_1e21_V_per_m2": -19.3, "asymmetry": 0.0}, "Sn2": {"Vzz_1e21_V_per_m2": -8.67, "asymmetry": 0.3}, "Sn3": {"Vzz_1e21_V_per_m2": -18.2, "asymmetry": 0.28}}}, "ground_state": {"method": "r²SCAN", "program": "our DFT code", "energy_above_hull_meV_per_atom": 72, "magnetic_order": "none"}, "notes_on_the_results": {"notes": ["By Löwdin's projections, Ni1's d orbitals hold 8.96 electrons, and dxy + dx²−y² − (dxz + dyz)/2 − dz² is −0.06, with z along the axis of Vzz; Ni2's d orbitals hold 8.96 electrons, and dxy + dx²−y² − (dxz + dyz)/2 − dz² is −0.05, with z along the axis of Vzz. These counts move charge from anions to cations, so they compare only between sites with like neighbours, and to about 0.03 electron. A positive imbalance makes Vzz more positive, but uneven p orbitals, which aren't counted, often outweigh it.", "The gradient at Ni1 and Ni2 is less sure than the known error says. In our repeats of gradients over 0.3 × 10²¹ V/m² that passed our other checks, our DFT code's and VASP's sizes differed by over a quarter at 17 of 48 sites of Ni and 12 of 44 of Ir, against 4% of all others.", "At Sn1, Sn2 and Sn3, a coarser mesh of k-points may change the gradient by up to a quarter, or by 0.04 × 10²¹ V/m² where it is small."]}, "run_times": {"this_property": ["Our DFT code, r²SCAN single point with electric field gradients (12 atoms, 864 k-points): 38 s on 16 vCPUs (Intel Xeon).", "Our DFT code, r²SCAN single point with electric field gradients (12 atoms, 8×8×8 k-mesh): 52 s on 4 vCPUs (Intel Xeon).", "Our DFT code, r²SCAN single point (12 atoms, 8×8×8 k-mesh): 72 s on 4 vCPUs (Intel Xeon).", "Together these used 18 vCPU-minutes."]}}